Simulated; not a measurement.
{"formula": "NaCeP4O12", "space_group": "P2_1/c", "property": "magnetic ground state among collinear orders", "method": {"name": "r²SCAN+U (U = 1 eV on Ce)", "program": "dft", "known_error": "On oxides and halides of Ce and uranium we have tested it on only two measured magnets, which are too few to give its error."}, "notes": ["The moments are spins alone, and a site's is that within a sphere whose radius is about 0.4 of its atom's shortest bond.", "The electrons with a U may settle in several states, and this is the lowest that a search found in this cell. The moment on Ce is the spin alone, without the orbital moment, which opposes the spin and is usually larger.", "In our tests on UO₂, CeO₂ and CeF₃, the gap in r²SCAN+U was about 1 to 3 eV too narrow (against the measured gaps in Chen and Kaltsoyannis, J. Phys. Chem. C 126, 11426, 2022; Lukens et al., Chemical Science, 2023; and Itoh et al., Journal of Luminescence, 2009)."], "caution": "Some of these results are doubtful; see the notes after them.", "structure": {"cell": {"a": 7.246, "b": 13.168, "c": 12.318, "beta": 125.43}, "sites": [["Na", "4e", 0.0626, 0.2213, 0.0651], ["Ce", "4e", 0.4599, 0.2165, 0.9753], ["P", "4e", 0.0048, 0.5996, 0.2581], ["P", "4e", 0.1203, 0.6148, 0.7354], ["P", "4e", 0.3369, 0.6277, 0.1941], ["P", "4e", 0.422, 0.089, 0.6958], ["O", "4e", 0.0771, 0.5142, 0.7883], ["O", "4e", 0.083, 0.1452, 0.898], ["O", "4e", 0.0949, 0.6226, 0.1697], ["O", "4e", 0.1871, 0.6061, 0.4041], ["O", "4e", 0.1995, 0.1645, 0.2919], ["O", "4e", 0.2156, 0.6895, 0.8458], ["O", "4e", 0.3079, 0.5798, 0.7136], ["O", "4e", 0.3153, 0.7103, 0.1045], ["O", "4e", 0.3381, 0.161, 0.583], ["O", "4e", 0.3453, 0.5224, 0.1321], ["O", "4e", 0.3531, 0.1077, 0.7871], ["O", "4e", 0.4794, 0.132, 0.1607]], "relaxed_in": "r²SCAN+U (U = 1 eV on Ce)", "starting_structure": "a calculated one from the Materials Project"}, "values": {"magnetic_order": "ferromagnetic", "kind_of_order_is_decided_in_this_method": false, "net_moment_μB_per_formula_unit": 1.0, "magnetisation_T": 0.049, "site_moments_μB": {"Ce": 0.95}, "list_of_orders": [{"order": "spins opposed in all of the Ce–Ce pairs at 5.73 Å, all at 6.22 Å and none at 6.28 Å", "energy_meV_per_magnetic_atom": -0.1}, {"order": "spins opposed in all of the Ce–Ce pairs at 5.73 Å, none at 6.22 Å and all at 6.28 Å", "energy_meV_per_magnetic_atom": 0.0}, {"order": "spins opposed in none of the Ce–Ce pairs at 5.73 Å, all at 6.22 Å and none at 6.28 Å", "energy_meV_per_magnetic_atom": 0.0}, {"order": "spins opposed in all of the Ce–Ce pairs at 5.73 Å, half at 6.22 Å and half at 6.28 Å", "energy_meV_per_magnetic_atom": 0.0}, {"order": "parallel spins", "energy_meV_per_magnetic_atom": 0}]}, "ground_state": {"method": "r²SCAN+U", "program": "dft", "energy_above_hull_meV_per_atom": 0}, "notes_on_the_results": {"notes": ["By their coarse meshes of k-points, the list's energies can be several meV off.", "The lowest orders that were compared lie within 1 meV per magnetic atom of each other, so in this method the crystal would order only below about 10 K, if at all, unless other pairs of spins couple more strongly.", "The magnetic order is undecided, since the lowest states are too close to rank with confidence. One of them has a net moment of 0.5 μB per formula unit, and the values are for another.", "This is the lowest state found from 18 collinear starts. The list's distances and energies, per Ce, are from rougher runs with fewer k-points, on the structure relaxed from parallel spins. The differences below zero are too small for those runs to tell, and the lowest had no final run. The list leaves out further states, from 0.0 up."]}}